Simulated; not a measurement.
{"formula": "TiAl2", "space_group": "I4_1/amd", "property": "a calculation that gave no result", "of": {"calculation": "a search for hops in a learned potential", "settings": {"ion": "Al", "by": "interstitial"}}, "method": {"name": "a search for hops in a learned potential, for the crystal as relaxed in r²SCAN", "program": "UPET 0.3.1, and the DFT code"}, "structure": {"origin_choice": 2, "cell": {"a": 3.95, "c": 24.167}, "sites": [["Ti", "8e", 0, 0.25, 0.2971], ["Al", "8e", 0, 0.25, 0.125], ["Al", "8e", 0, 0.25, 0.7887]], "relaxed_in": "r²SCAN", "starting_structure": "a calculated one from the Materials Project"}, "ground_state": {"method": "r²SCAN", "program": "dft", "energy_above_hull_meV_per_atom": 0, "magnetic_order": "none"}, "notes_on_the_results": {"notes": ["No barrier is given for interstitial Al, since the search in the learned potential failed to reach the saddle of a hop that may decide the barrier, and a second search, in PET-OMat, gave no sound path either. So DFT had no sound path to calculate. The search ran in the learned potential PET-MAD, in a supercell of 108 atoms that repeats every 11.8 Å, with the crystal's lattice held. The interstitial and its saddles were then relaxed again in a cell of 216 atoms (14.7 Å), whose energies are given. The interstitial can rest in several forms. Form A is a pair of Al atoms 2.34 Å apart that share one Al1 site. Form B, which is 0.20 eV higher, is at (0.00, 0.25, 0.88), with 6 Al at 2.46 Å and 8 Ti at 3.24 to 3.34 Å. Form C, which is 1.19 eV higher, is a pair of Al atoms 2.37 Å apart that share one Al2 site. Energies are counted from the interstitial's lowest form. The interstitial's lowest hops are one from form C to form C, in which 3 atoms move together, by 1.58, 1.20 and 1.17 Å, with its saddle at 1.61 eV; one from form B to form C, in which 3 atoms move together, by 2.95, 2.09 and 1.20 Å, at 2.12 eV in the smaller cell; one from form A to form C, in which 4 atoms move, but not in step, by 2.95, 2.23, 1.18 and 1.17 Å, at 2.13 eV; one from form A to form C, in which 4 atoms move, but not in step, by 2.95, 2.23, 1.17 and 1.17 Å, at 2.13 eV; one from form A to form C, in which 4 atoms move, but not in step, by 2.95, 2.24, 1.18 and 1.17 Å, at 2.15 eV. A saddle that is given only for the smaller cell couldn't be followed into the larger. Of 30 candidate hops, 18 were followed to a saddle, and 9 of those proved to be several hops in a row. The search dropped 9 of the 30 beforehand, for lying over about 5 eV halfway or for sliding to another resting place. As the potential relaxes them, without DFT, the hops that it followed to a saddle cross the crystal along a, or along a like direction in a separate row at 1.61 eV, which is at best an upper limit. That figure doesn't count as a value. Halfway along, and roughly relaxed by the potential in the smaller cell, one hop whose saddle wasn't reached lies at 0.19 eV (though its saddle is probably over 0.22). The search broke down there, so that is no result. The search was then repeated with PET-OMat as the potential. As the potential relaxes them, without DFT, the hops that it followed to a saddle cross the crystal in the ab plane at 1.41 eV, which is at best an upper limit. That figure doesn't count as a value. Halfway along, and roughly relaxed by the potential in the smaller cell, one hop whose saddle wasn't reached lies at 0.12 eV (though its saddle is probably over 0.18). The search broke down there, so that is no result. Every barrier, place, length and energy here, but the perfect crystal's, comes from structures that the learned potential relaxed and DFT didn't. Fixed settings of the search for hops, unless a run says otherwise: BFGS relaxes the defect's forms to 0.015 eV/Å or for 150 steps, whichever comes first. Each hop is first relaxed halfway along, in up to 5 of the roomiest ways past the atoms in between. Only hops that may bear on a barrier, and a few more, get a band, by one of those ways. Another way gets one only if its middle lies below that band's top, so a lower way can be missed. A band starts with 5 to 9 images between its ends, and has springs of 1 eV/Å² and the improved tangent. FIRE moves it to 0.3 eV/Å or for 25 steps, and then, with its top image climbing and looser limits for the others, to 0.04 eV/Å or for 80 steps. A band that passes a resting place is split there. A top image that hasn't settled is then moved on its own, by BFGS. A hop is given up if its ends relax to other places, if over 0.12 eV/Å is left on its top image, or if an atom jumps over 2.2 Å between images. In a larger cell BFGS relaxes each form and saddle to 0.01 eV/Å or for 110 steps, with a saddle kept from moving along its unstable mode, or along its band if none is found. It counts as lost there if its fastest atom's distance to one of its 4 nearest neighbours changes by over 0.3 Å. Any band still running 120 minutes into the search is stopped, and so is any relaxation at 180 minutes. Fixed settings of the denser bands in PET-MAD: up to 12 hops that still have no saddle, and may decide the easiest path or the barrier that was asked for, get such bands from two starts, and keep the lower. Those have 7 to 35 images between their ends, whatever number the run has set, and springs of 5 eV/Å². FIRE moves them whole for up to 250 steps, and only then do their top images climb, by BFGS. They are given up 220 minutes into the search, and in this potential the search's other two limits on time are 180 minutes longer than usual. Within one search, any second potential only recalculates the energies, with no atom moved, and its figures aren't given here."]}, "run_times": {"this_calculation": ["The learned potential PET-MAD, relaxations and nudged elastic bands for an interstitial's hops, then single points of the smaller cell in PET-OMat (109 atoms, at least 18 paths, minima and saddles relaxed again with 217 atoms): 4.1 h on 16 vCPUs (Intel Xeon).", "The learned potential PET-OMat, relaxations and nudged elastic bands for an interstitial's hops, then single points of the smaller cell in PET-MAD (109 atoms, at least 21 paths, minima and saddles relaxed again with 217 atoms): 4.2 h on 16 vCPUs (AMD EPYC).", "Together these used 133 vCPU-hours."]}}